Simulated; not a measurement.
{"formula": "YPdAl", "space_group": "P-62m", "property": "surface energy and work function", "of": {"face": "(0 0 0 1)", "terminations": ["Y3Pd, with Pd2Al3 at 2.06 Å beneath it as cut", "Pd2Al3, with Y3Pd at 2.06 Å beneath it as cut"]}, "method": {"name": "r²SCAN on a slab", "program": "dft", "known_error": "In our r²SCAN tests, work functions were 0.2 eV too low on average and up to 0.7 (37 faces of 16 crystals), and five elements' mean surface energies within 21% of measurement; compounds' are untested."}, "notes": ["The surface stress is rough: in our test on one face of a metal, it went from 0.8 to 1.9 N/m with the mesh and the thickness.", "The cut breaks 20.7 Y–Al (3.22 to 3.28 Å), 13.8 Y–Pd (2.96 Å) and 6.9 Pd–Al (2.64 Å) bonds per nm², for the two new faces together.", "The slab's two sides differ, so its energy and stress are their means, and any pair of numbers is in the order of the terminations.", "The slab is bare and stoichiometric. A learned potential (PET-OMat) chose its cut and starting positions, from which r²SCAN relaxed it, with its middle held. A reconstruction may have been missed, and no other thickness was tried.", "The remaining notes are on the crystal's structure and ground state.", "A real form can lie above another if it is made at high pressure or temperature. DFT can also misrank two forms, as r²SCAN puts rutile above anatase, and hcp Co above bcc."], "caution": "The crystal's structure or ground state is in some doubt; see the notes after the results.", "values": {"mean_surface_energy_J_per_m2": 1.59, "work_function_eV": [3.43, 4.51], "mean_tensile_surface_stress_averaged_over_directions_N_per_m": 0.6, "outer_atoms_move_out_from_slab_middle_A": [{"Y": -0.17, "Pd": -0.18}, {"Pd": -0.07, "Al": -0.07}]}, "structure": {"cell": {"a": 7.082, "c": 4.112}, "sites": [["Y", "3f", 0.4155, 0, 0], ["Pd", "1a", 0, 0, 0], ["Pd", "2d", "1/3", "2/3", 0.5], ["Al", "3g", 0.7661, 0, 0.5]], "relaxed_in": "r²SCAN", "starting_structure": "a calculated one from the Materials Project", "slab": {"atoms": 27, "thickness_A": 12.3, "surface_cell": {"a": 7.08, "b": 7.08, "gamma": 120.0}}}, "ground_state": {"method": "r²SCAN", "program": "dft", "energy_above_hull_meV_per_atom": 15, "magnetic_order": "none"}, "notes_on_the_results": {"notes": ["The remaining notes are on the crystal's structure and ground state.", "The crystal lies 15 meV per atom above another structure of this formula, one from the Materials Project in space group Pnma."]}, "run_times": {"this_property": ["The learned potential PET-OMat, first guess at the structure, which DFT may not use (9 atoms): 8 s on 4 vCPUs (Intel Xeon).", "The learned potential PET-OMat, screening and relaxations of candidate slabs, 3 runs (at most 112 atoms): from 21 s (1 face) to 3.1 min (11 faces) on 16 vCPUs, summing to 4.2 min.", "r²SCAN relaxation in a fixed cell, 3 runs (cell with vacuum): from 51 s (27 atoms, 54 k-points, 4 steps) to 66 s (36 atoms, 25 k-points, 5 steps) on 16 vCPUs (Intel Xeon), summing to 2.8 min.", "r²SCAN single point, 3 runs (cell with vacuum): from 14 s (27 atoms, 64 k-points) to 1.7 min (36 atoms, 49 k-points) on 16 vCPUs, summing to 3.0 min.", "r²SCAN single point, 3 runs (9 atoms): from 18 s (1,024 k-points) to 60 s (1,232 k-points) on 4 vCPUs (AMD EPYC), summing to 2.3 min.", "Together these used 2.8 vCPU-hours.", "These runs were for 3 cuts of its faces together."]}}